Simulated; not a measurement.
{"formula": "Zn2TeSe", "space_group": "I-42d", "property": "Seebeck coefficient against doping and temperature", "of": {"carriers": "holes"}, "method": {"name": "Boltzmann equation at a constant relaxation time, on HSE06's bands with spin–orbit coupling, as our own script fitted them to its levels and r²SCAN's", "program": "The DFT code and BoltzTraP2 26.3.1"}, "notes": ["BoltzTraP2 interpolated the bands from 114 k-points that symmetry leaves distinct, and misses further points near the edges by about 1 meV.", "Each mass is that of one parabolic band with as many holes and the same conductivity or Seebeck coefficient.", "The values without an axis are for grains of all orientations side by side.", "While one sign of carrier conducts, the coefficient depends on how the relaxation time changes with energy, and not on its length. The second set of values has scattering in proportion to the density of states, which in doped crystals missed measurements by more, nearly always falling short, and sometimes had the wrong sign.", "The highest power factor is sought among the dopings of 10¹⁷ to 10²¹ per cm³ that give the coefficient the carriers' own sign, and leave the Fermi level within 0.5 eV of the gap.", "Doping only moves the Fermi level in the static crystal's bands, which is crude at 10²¹ per cm³. Phonon drag and polarons are left out, and whether the crystal can be so doped or so heated isn't calculated.", "The remaining notes are on the crystal's structure and ground state.", "The gap in r²SCAN+rVV10 is typically 20 to 30% too narrow, by our tests.", "With spin–orbit coupling a gap in r²SCAN+rVV10 is usually too narrow, so it needn't be nearer the real one than the gap without."], "caution": "Some of these results are doubtful; see the notes after them.", "structure": {"cell": {"a": 5.861, "c": 11.712}, "sites": [["Zn", "8d", 0.274, 0.25, 0.125], ["Te", "4a", 0, 0, 0], ["Se", "4b", 0, 0, 0.5]], "relaxed_in": "r²SCAN+rVV10", "starting_structure": "a calculated one from the Alexandria database"}, "values": {"net_doping_per_cm3": [1e+18, 1e+19, 1e+20, 1e+21], "seebeck_coefficient_microvolt_per_K": {"300 K": [454, 268, 119, 35], "600 K": [575, 379, 197, 70], "900 K": [640, 443, 252, 102]}, "seebeck_coefficient_with_scattering_by_density_of_states_microvolt_per_K": {"300 K": [340, 167, 69, 12], "600 K": [479, 287, 128, 27], "900 K": [552, 356, 176, 45]}, "seebeck_coefficient_by_axis_microvolt_per_K": {"a": {"300 K": [468, 280, 120, 35], "600 K": [579, 382, 198, 69], "900 K": [640, 443, 252, 100]}, "c": {"300 K": [432, 250, 117, 37], "600 K": [568, 373, 197, 73], "900 K": [639, 442, 254, 106]}}, "conductivity_over_relaxation_time_1e18_per_ohm_m_s": {"300 K": [0.048, 0.47, 4.4, 36], "600 K": [0.043, 0.43, 4.2, 35], "900 K": [0.04, 0.4, 3.9, 34]}, "conductivity_over_relaxation_time_by_axis_1e18_per_ohm_m_s": {"a": {"300 K": [0.044, 0.44, 4.3, 35], "600 K": [0.042, 0.42, 4.1, 34], "900 K": [0.04, 0.4, 3.9, 33]}, "c": {"300 K": [0.057, 0.53, 4.4, 37], "600 K": [0.046, 0.45, 4.3, 37], "900 K": [0.042, 0.42, 4.1, 36]}}, "fermi_level_below_the_valence_band_top_eV": {"300 K": [-0.06, 0.0, 0.1, 0.34], "600 K": [-0.2, -0.07, 0.07, 0.33], "900 K": [-0.36, -0.18, 0.02, 0.31]}, "conductivity_mass_in_electron_masses": {"300 K": [0.58, 0.6, 0.64, 0.78], "600 K": [0.65, 0.65, 0.68, 0.8], "900 K": [0.7, 0.7, 0.71, 0.83]}, "seebeck_mass_in_electron_masses": {"300 K": [0.74, 0.79, 0.96, 1.2], "600 K": [0.94, 0.95, 1.0, 1.2], "900 K": [1.0, 1.0, 1.1, 1.2]}, "highest_power_factor_over_relaxation_time_1e10_W_per_m_K2_s": {"300 K": 6.2, "600 K": 19, "900 K": 36}, "doping_at_that_power_factor_per_cm3": {"300 K": 1e+20, "600 K": 4e+20, "900 K": 7e+20}, "seebeck_coefficient_at_that_power_factor_microvolt_per_K": {"300 K": 112, "600 K": 117, "900 K": 124}, "gap_of_these_bands_eV": 2.1}, "ground_state": {"method": "r²SCAN+rVV10", "program": "dft", "energy_above_hull_meV_per_atom": 14, "magnetic_order": "none"}, "notes_on_the_results": {"notes": ["The bands are r²SCAN's, corrected by a fit to HSE06's own levels at 42 k-points. Near the edges the fit misses a point that is left out of it by about 1 meV, on average.", "The bands have a gap of 2.10 eV, against a gap of 1.62 eV in r²SCAN with spin–orbit coupling.", "Within 0.3 eV of their top, the valence bands have maxima at Γ (one valley) and at Γ (one valley, 0.06 eV lower).", "The remaining notes are on the crystal's structure and ground state.", "Learned potentials relaxed some other structures of this formula and put them higher, and DFT didn't calculate them, so one may still be lower."], "on_the_method": {"known_error": "In our only tests with gaps over 1 eV in r²SCAN, on three oxides and TiCoSb, whose gaps reach 2.2 eV, it fell short of all 14 measured coefficients, typically by a third."}}, "run_times": {"this_property": ["r²SCAN single point, 2 runs (8 atoms): 8 s (75 k-points) and 12 s (200 k-points) on 4 vCPUs (AMD EPYC).", "r²SCAN single point with band energies, 2 runs (8 atoms, 75 k-points): 9 s (bands at 13 k-points) and 35 s (bands at 49 k-points) on 4 vCPUs.", "r²SCAN+SOC single point with band energies, 4 runs (8 atoms, 75 k-points): from 12 s (bands at 19 k-points) to 27 s (bands at 64 k-points) on 16 vCPUs (AMD EPYC), summing to 76 s.", "r²SCAN+SOC single point with band energies, 2 runs (8 atoms, 75 k-points): 27 s (bands at 5 k-points) and 29 s (bands at 2 k-points) on 4 vCPUs (AMD EPYC).", "Gaussian-process model of a hybrid's correction to the bands, 3 runs: 1 to 2 s each on 4 vCPUs (AMD EPYC), summing to 5 s.", "HSE06+SOC single point with band energies, 2 runs (8 atoms, 16 k-points, light settings): 3.2 min (bands at 16 k-points) and 3.5 min (bands at 21 k-points) on 16 vCPUs (AMD EPYC).", "BoltzTraP2, band interpolation and Boltzmann transport (8 atoms, 10 bands, 114 irreducible k-points): 10 s on 4 vCPUs (AMD EPYC).", "BoltzTraP2, band interpolation and search for valleys (8 atoms, 10 bands, 114 irreducible k-points): 9 s on 4 vCPUs (AMD EPYC).", "Together these used 2.3 vCPU-hours."]}}